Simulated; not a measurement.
{"formula": "Gd(SeO4)Cl", "space_group": "C2/m", "property": "relaxed structure and formation energy", "method": {"name": "r²SCAN", "program": "dft", "known_error": "On oxides and halides in our tests, it missed measured formation enthalpies by 0.07 eV per atom and volumes by 1% on average. Its competing phases and elements may have used any of our builds. Put on one zero, their energies agreed within 0.13 meV per atom in nine of ten, but about one magnetic run in fifty ended in another state."}, "notes": ["A learned potential took the relaxation's first steps, and DFT finished it. No distortion of lower symmetry was looked for, except any that an order of spins or orbitals brings, so the crystal may be unstable against one.", "The hull is built from a list of measured and predicted phases of these elements, in the same method. Most of those were relaxed by a learned potential and then loosely by DFT, which in a few left the potential's cell as it was.", "A label such as O1 counts that element's sites, in the structure's order.", "Our list of phases has no other structure of this formula, so none was compared.", "The gap in r²SCAN is typically 20 to 30% too narrow, by our tests.", "r²SCAN can choose the wrong magnetic order, or give one to a crystal that really has none."], "caution": "Some of these results are doubtful; see the notes after them.", "values": {"formation_energy_eV_per_atom": -1.885, "energy_above_hull_meV_per_atom": 0, "cohesive_energy_eV_per_atom": 4.63, "band_gap_eV": 3.43, "gap_is_direct": false, "least_direct_gap_eV": 3.48, "density_g_per_cm3": 4.83, "volume_Å3_per_atom": 16.48, "magnetic_order": "ferromagnetic", "kind_of_order_is_decided_in_this_method": false, "net_moment_μB_per_formula_unit": 7.0, "dimensions_of_bonding": 3, "is_polar": false, "nearest_neighbours_Å": {"Se–O": 1.62, "Gd–O": 2.34, "Gd–Cl": 2.71}, "neighbours": {"Gd": "6 O at 2.34 to 2.54 Å and 2 Cl at 2.71 and 2.74 Å", "Se": "4 O (2 at 1.62 and 2 at 1.67 Å) [SeO₄ tetrahedron, angles 98 to 113°]", "Cl": "2 Gd at 2.71 and 2.74 Å (106° apart)", "O1": "1 Se at 1.62 Å and 1 Gd at 2.34 Å", "O2": "1 Se at 1.62 Å and 1 Gd at 2.40 Å", "O3": "1 Se at 1.67 Å and 2 Gd at 2.35 and 2.54 Å"}, "lowest_mixture_of_other_formulas": [{"formula": "Gd(SeO3)Cl", "space_group": "Pnma", "share_of_atoms": 0.857, "formation_energy_eV_per_atom": -2.179, "structure_is_from": "the Materials Project"}, {"formula": "O2", "space_group": "C2/m", "share_of_atoms": 0.143, "formation_energy_eV_per_atom": -0.028, "structure_is_from": "the Materials Project"}], "energy_above_that_mixture_meV_per_atom": -13}, "structure": {"cell": {"a": 9.983, "b": 7.155, "c": 6.672, "beta": 104.46}, "sites": [["Gd", "4i", 0.2233, 0, 0.1293], ["Se", "4i", 0.364, 0, 0.7318], ["Cl", "4i", 0.0214, 0, 0.7647], ["O", "4i", 0.2777, 0, 0.492], ["O", "4i", 0.4706, 0, 0.2422], ["O", "8j", 0.1856, 0.3235, 0.14]], "relaxed_in": "r²SCAN", "before_relaxation": {"source": "a calculated one from the Open Quantum Materials Database", "space_group": "C2/m", "cell": {"a": 9.972, "b": 7.105, "c": 6.659, "beta": 105.15}, "sites": [["Gd", "4i", 0.2218, 0, 0.1224], ["Se", "4i", 0.3631, 0, 0.7294], ["Cl", "4i", 0.0168, 0, 0.7619], ["O", "4i", 0.2791, 0, 0.4831], ["O", "4i", 0.4681, 0, 0.2336], ["O", "8j", 0.1912, 0.3214, 0.1431]]}}, "notes_on_the_results": {"notes": ["The lowest orders that were compared lie within 1 meV per magnetic atom of each other, so in this method the crystal would order only below about 10 K, if at all, unless other pairs of spins couple more strongly.", "Through its 2 Cl and 6 O, Gd shares edges with 3 Gd and 1 Se, and corners with 4 Se. Through its 4 O, Se shares an edge with 1 Gd, and corners with 4 Gd.", "The formation energy is relative to ferromagnetic hcp Gd, trigonal Se, Cl₂ molecules and O₂ molecules.", "The magnetic order is undecided, since the lowest states are too close to rank with confidence.", "The gap depends on the order: in r²SCAN and on the same k-points, another state, with opposed spins and no net moment, has a gap that is 0.10 eV wider.", "The band gap runs from the top of the valence bands at Γ in the majority spin to the bottom of the conduction bands at Γ in the other. The least direct gap within one spin lies at Γ."]}, "run_times": {"relaxation_and_ground_state": ["The learned potential PET-OMat, first guess at the structure, which DFT may not use (14 atoms): 10 s on 4 vCPUs (Intel Xeon).", "r²SCAN single point, 13 runs (spin-polarised): from 11 s (14 atoms, 24 k-points, light settings) to 24 s (28 atoms, 16 k-points, light settings) on 4 vCPUs (Intel Xeon), summing to 3.6 min.", "r²SCAN single point, 6 runs (spin-polarised): from 5 s (28 atoms, 18 k-points, light settings) to 22 s (14 atoms, 180 k-points) on 16 vCPUs (Intel Xeon), summing to 71 s.", "r²SCAN relaxation (14 atoms, 48 k-points, spin-polarised, 5 steps): 8 s on 16 vCPUs (AMD EPYC).", "r²SCAN single point with band energies, 3 runs (14 atoms, 180 k-points, spin-polarised): from 7 s (bands at 15 k-points) to 35 s (bands at 107 k-points) on 16 vCPUs, summing to 59 s.", "Together these used 52 vCPU-minutes."]}}